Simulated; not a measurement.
{"formula": "Ti2Pt2GeSi", "space_group": "Pm", "property": "band gap under pressure", "method": {"name": "r²SCAN, from cells of slightly less and more volume with the shape and atoms relaxed, at 0 K", "program": "dft", "known_error": "In our tests of r²SCAN on nine mostly stiff crystals without moments, the gap's dE/d ln V was on average 1.0 eV from the measured one and its dE/dP 7 meV per GPa, though a soft crystal's error per GPa can be many times that."}, "notes": ["The slopes leave out spin–orbit coupling, which can change them.", "The remaining notes are on the crystal's structure and ground state.", "In an intermetallic compound, boride, carbide or silicide of a transition metal, the gap in r²SCAN can be too wide as well as too narrow.", "With spin–orbit coupling a gap in r²SCAN is usually too narrow, so it needn't be nearer the real one than the gap without."], "caution": "Some of these results are doubtful; see the notes after them.", "structure": {"cell": {"a": 10.231, "b": 4.175, "c": 10.234, "beta": 109.45}, "sites": [["Ti", "1a", 0, 0, 0], ["Ti", "1a", 0.2484, 0, 0.7461], ["Ti", "1a", 0.4968, 0, 0.4967], ["Ti", "1a", 0.7458, 0, 0.2471], ["Ti", "1b", 0.1223, 0.5, 0.3737], ["Ti", "1b", 0.3727, 0.5, 0.1227], ["Ti", "1b", 0.6248, 0.5, 0.8726], ["Ti", "1b", 0.8713, 0.5, 0.6212], ["Pt", "1a", 0.2509, 0, 0.4972], ["Pt", "1a", 0.4959, 0, 0.2503], ["Pt", "1a", 0.7533, 0, 0.002], ["Pt", "1a", 0.9977, 0, 0.7474], ["Pt", "1b", 0.1239, 0.5, 0.1284], ["Pt", "1b", 0.3741, 0.5, 0.8676], ["Pt", "1b", 0.6187, 0.5, 0.6184], ["Pt", "1b", 0.867, 0.5, 0.3682], ["Ge", "1a", 0.4987, 0, 0.9977], ["Ge", "1a", 0.7474, 0, 0.7476], ["Ge", "1a", 0.997, 0, 0.4964], ["Ge", "1b", 0.1239, 0.5, 0.874], ["Si", "1a", 0.2478, 0, 0.2486], ["Si", "1b", 0.3728, 0.5, 0.6213], ["Si", "1b", 0.6209, 0.5, 0.3717], ["Si", "1b", 0.8737, 0.5, 0.1236]], "relaxed_in": "r²SCAN", "starting_structure": "a calculated one from the Open Quantum Materials Database"}, "values": {"gap_slope_with_pressure_meV_per_GPa": 4.3, "gap_slope_with_log_volume_eV": -0.74, "least_direct_gap_slope_with_log_volume_eV": -0.8, "hydrostatic_bulk_modulus_GPa": 173}, "ground_state": {"method": "r²SCAN", "program": "dft", "energy_above_hull_meV_per_atom": 5, "band_gap_eV": 1.08, "band_gap_with_spin_orbit_eV": 0.94, "magnetic_order": "none"}, "notes_on_the_results": {"notes": ["With 2% less and more volume (steps of 0.02 in ln V), and the shape and atoms relaxed, the pressure changes by +3.62 and −3.31 GPa, which is a bulk modulus of 173 GPa. Each 1% of volume changes a by 0.34%, b by 0.33% and c by 0.33%, and the angles too.", "The r²SCAN gap changes by +14 meV when squeezed and by −15 meV when stretched, so dE/d ln V is −0.74 eV and dE/dP is 4.3 meV per GPa.", "The least direct gap changes by +16 meV when squeezed and by −16 meV when stretched, so its dE/d ln V is −0.80 eV and its dE/dP is 4.6 meV per GPa.", "A slope of under 1 eV in the volume is within the method's error, so even its sign is unsure.", "The remaining notes are on the crystal's structure and ground state.", "The ground state's band edges weren't searched for again with spin–orbit coupling, so its gap with that may be too wide."]}, "run_times": {"this_property": ["r²SCAN relaxation in a fixed cell, 7 runs (24 atoms, 100 k-points): from 43 s (1 step) to 1.8 min (4 steps) on 16 vCPUs (Intel Xeon), summing to 9.8 min.", "r²SCAN single point with band energies, 3 runs (24 atoms, 24 k-points, bands at 32 k-points): 27 to 41 s each on 16 vCPUs (Intel Xeon), summing to 99 s.", "Together these used 3.0 vCPU-hours."]}}